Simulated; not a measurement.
{"formula": "Sr2GeSbTe5", "space_group": "Cmc2_1", "property": "plasma frequency and Fermi velocity", "method": {"name": "r²SCAN+rVV10", "program": "The DFT code and BoltzTraP2 26.3.1", "known_error": "In our tests on 28 metals, its plasma frequencies missed the measured ones by 13% in the median and were mostly too high, most of all in the magnets Fe and FeSn, at 1.7 and 2.6 times the measured."}, "notes": ["BoltzTraP2 interpolated the bands from 504 irreducible k-points. The sums over the Fermi surface are at 300 K, without spin–orbit coupling. The plasma frequency is Drude's, unscreened. All electrons are taken to have one mean free path λ, which isn't calculated. Correlations that make electrons heavier are left out."], "values": {"plasma_frequency_eV": 1.77, "rms_fermi_velocity_1e5_m_per_s": 4.66, "resistivity_times_mean_free_path_1e-16_ohm_m2": 77.1, "lowest_plasma_frequency_eV": 0.57, "highest_plasma_frequency_eV": 2.55, "resistivity_times_mean_free_path_along_best_axis_1e-16_ohm_m2": 37.6, "resistivity_times_mean_free_path_along_worst_axis_1e-16_ohm_m2": 611}, "structure": {"cell": {"a": 4.623, "b": 19.739, "c": 13.11}, "sites": [["Sr", "4a", 0, 0.1125, 0], ["Sr", "4a", 0, 0.1214, 0.3698], ["Ge", "4a", 0, 0.4368, 0.2383], ["Sb", "4a", 0, 0.2121, 0.6571], ["Te", "4a", 0, 0.0448, 0.6363], ["Te", "4a", 0, 0.2828, 0.0044], ["Te", "4a", 0, 0.3118, 0.3206], ["Te", "4a", 0, 0.3573, 0.6825], ["Te", "4a", 0, 0.4992, 0.9141]], "relaxed_in": "r²SCAN+rVV10", "starting_structure": "a calculated one from the Alexandria database"}, "ground_state": {"method": "r²SCAN+rVV10", "program": "dft", "energy_above_hull_meV_per_atom": 52, "magnetic_order": "none"}, "notes_on_the_results": {"notes": ["The plasma frequency is 2.55 eV along a, 1.59 along c and 0.57 along b, with a root mean square of 1.77. On their own k-mesh, these sums have 0.18 states per eV and atom at the Fermi level.", "The resistivity times λ is 37.6 × 10⁻¹⁶ Ω m² along a, 93.3 along c and 611 along b, with a harmonic mean of 77.1."]}, "run_times": {"this_property": ["r²SCAN+rVV10 single point with band energies, 7 runs (18 atoms, 80 k-points): from 38 s (bands at 28 k-points) to 5.8 min (bands at 320 k-points) on 16 vCPUs (Intel Xeon), summing to 23 min.", "BoltzTraP2, band interpolation and Boltzmann transport, 4 runs (18 atoms, 4 bands): from 3 s (28 irreducible k-points) to 4 s (504 irreducible k-points) on 4 vCPUs (AMD EPYC), summing to 14 s.", "Together these used 6.1 vCPU-hours."]}}